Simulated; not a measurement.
{"formula": "K2CdSn", "space_group": "Cmcm", "property": "electric field gradients and quadrupole couplings", "method": {"name": "r²SCAN", "program": "dft", "known_error": "In our tests on 74 crystals, 83 quadrupole couplings of various elements lay typically 10% from the measured ones, and within 25% four times in five, though small ones can be far off."}, "notes": ["The gradients are for atoms at rest. Vzz is the tensor's principal value of largest size. A coupling is the size of eQVzz/h, for the isotope's tabulated quadrupole moment Q (Stone, IAEA, INDC(NDS)-0833, 2021).", "Spin–orbit coupling is left out, which can move the gradients at and beside Sn. In our tests it moved some heavy elements' by next to nothing, and Bi's in Bi₂Se₃ by over half.", "The remaining notes are on the crystal's structure and ground state.", "The crystal's relaxation began in space group Ama2 with 8 atoms in the primitive cell, and ended within 0.03 Å of the higher symmetry of space group Cmcm."], "caution": "The crystal's structure or ground state is in some doubt; see the notes after the results.", "values": {"sites": {"K": {"Vzz_1e21_V_per_m2": -1.03, "asymmetry": 0.59, "Vzz_axis": "towards a neighbouring Sn", "isotope": "39K", "quadrupole_coupling_size_MHz": 1.5, "highest_NQR_line_MHz": 0.794}, "Cd": {"Vzz_1e21_V_per_m2": -24.3, "asymmetry": 0.18}, "Sn": {"Vzz_1e21_V_per_m2": -4.96, "asymmetry": 0.77}}}, "structure": {"cell": {"a": 10.928, "b": 8.58, "c": 6.457}, "sites": [["K", "8g", 0.172, 0.3567, 0.25], ["Cd", "4a", 0, 0, 0], ["Sn", "4c", 0, 0.7364, 0.25]], "relaxed_in": "r²SCAN", "starting_structure": "a calculated one from the Materials Project"}, "ground_state": {"method": "r²SCAN", "program": "dft", "energy_above_hull_meV_per_atom": 0, "magnetic_order": "none"}, "notes_on_the_results": {"notes": ["The remaining notes are on the crystal's structure and ground state.", "Learned potentials relaxed some other structures of this formula and put them higher, and DFT didn't calculate them, so one may still be lower.", "In r²SCAN, a gap as narrow as this crystal's is often half the real one, or less."]}, "run_times": {"this_property": ["r²SCAN single point with electric field gradients (8 atoms, 144 k-points): 15 s on 4 vCPUs (AMD EPYC)."]}}